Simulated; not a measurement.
{"formula": "Ti4BCl6", "space_group": "P-42_1m", "property": "refractive index and optical absorption", "method": {"name": "r²SCAN+U by independent particles, moved to HSE06's gap, without excitons, local fields, phonons or spin–orbit coupling", "program": "dft", "known_error": "We have no test on magnets, and in our tests on 54 other crystals with direct gaps over 1.2 eV, it missed the refractive index measured below the gap by 3% on average."}, "notes": ["In a magnet one shift for all transitions is crude, and those within an ion's own shell, which colour many such crystals, are missing.", "HSE06 can hold up moments and open a false gap in a compound that is really a metal, as many with one d electron or a mixed valence are.", "The onsets share the error of HSE06's gap. In our tests on 44 magnetic insulators of 3d metals, HSE06 missed the measured gap, mostly an edge of absorption, by 0.7 eV on average, and was usually too wide.", "The remaining notes are on the crystal's structure and ground state.", "In our tests on five chlorides and bromides, the gap in r²SCAN with a U was up to 1.5 eV too narrow.", "r²SCAN+U can choose the wrong magnetic order, or give one to a crystal that really has none.", "A U can give moments to a compound with one d electron that really has none, as it does the metal SrVO₃, and VO₂, whose ions really pair.", "With a U, an order of the d orbitals can distort a crystal far more than it really does."], "caution": "Some of these results are doubtful; see the notes after them.", "structure": {"cell": {"a": 11.62, "c": 3.464}, "sites": [["Ti", "4e", 0.0882, 0.5882, 0.0062], ["Ti", "4e", 0.3641, 0.8641, 0.5078], ["B", "2c", 0, 0.5, 0.5125], ["Cl", "4e", 0.2053, 0.7053, 0.5001], ["Cl", "8f", 0.0404, 0.2409, 0.9956]], "relaxed_in": "r²SCAN+U (U = 1.4 eV on Ti)", "starting_structure": "a guess, made by putting other elements into another crystal's structure, and relaxing or resizing it with learned potentials"}, "values": {"refractive_index_at_long_wavelengths": 2.86, "electronic_permittivity": 8.16, "refractive_index_at_589_nm": 2.41, "refractive_index_at_589_nm_by_polarisation": {"across c": 2.63, "along c": 2.17}, "birefringence_at_long_wavelengths": 0.343, "birefringence_at_589_nm": 0.464, "abbe_number": null, "onset_of_direct_absorption_at_1_per_μm_eV": 0.74, "onset_above_band_gap_eV": 0.04, "onset_of_direct_absorption_at_10_per_μm_eV": 1.24, "direct_absorption_at_589_nm_per_μm": 44, "efficiency_of_an_ideal_solar_cell_0.5_μm_thick_by_direct_absorption_percent": 19.5}, "ground_state": {"method": "r²SCAN+U", "program": "dft", "energy_above_hull_meV_per_atom": 19, "magnetic_order": "antiferromagnetic"}, "notes_on_the_results": {"notes": ["Every transition is moved up by 0.10 eV, which makes the least direct gap 0.71 eV, as in HSE06. That is also its band gap, to within 0.02 eV.", "The transition across r²SCAN+U's least direct gap is weak: its Kane energy 2|p|²/m is 0.01 eV, as a mean over polarisations (0.02 across c and 0.00 along c). That is summed over the 2 transitions within about 0.03 eV of the lowest. The first transition at that point whose mean Kane energy is 1 eV or more lies 1.05 eV higher.", "Some polarisation reaches 1 per μm at 0.71 eV, but from 0.79 to 1.00 eV none does, and only at 1.06 eV do they all. By axis, it is first reached at 1.01 eV across c and 0.71 eV along c. In between, the strongest absorption falls back to 0.29 per μm, at 0.94 eV.", "Up to 8 eV, the mean ε₂, smoothed by 0.1 eV, has peaks of 7.0 at 1.4 eV, 8.6 at 2.1 eV, 4.2 at 2.9 eV and 4.6 at 4.2 eV.", "Light of 589 nm lies above the direct gap, so the index there is the real part of a complex one, which we haven't tested and which can change fast with the wavelength. The mean index doesn't rise from 656 nm to 486, where it is 2.82 and 1.95, so it has no Abbe number.", "Sunlight (AM1.5G) offers 60.8 mA/cm² above the band gap of 0.70 eV, of which a film 500 nm thick on a mirror, with no reflection at its front, absorbs 51.1. With only the radiative loss of a perfect absorber with that gap, a film's efficiency would be 19.5%.", "Where absorption is strong near so narrow a direct gap, a small error in that gap changes the index greatly, even at long wavelengths. So the index, the permittivity and any birefringence may be far off.", "A weaker band lies below the main absorption, and the onset at 1 per μm may be either's.", "The remaining notes are on the crystal's structure and ground state.", "The crystal's relaxation began in space group Pbam with 22 atoms in the primitive cell, and didn't keep that symmetry.", "The lowest calculated mixture of competing phases rests on the fitted energy of Ti, with which that metal's compounds are usually off by 0.1 eV for each of its atoms, and seldom by over 0.3. Alloys and other metal-rich compounds of Ti are left out in r²SCAN+U, and one of them might lower the mixture."]}, "run_times": {"this_property": ["HSE06 single point with band energies, 2 runs (44 atoms, 8 k-points, bands at 4 k-points, spin-polarised): 84 s to 2.1 min each on 32 vCPUs (Intel Xeon).", "PBEsol+U single point, 2 runs (44 atoms, 4 k-points, spin-polarised): 24 to 44 s each on 4 vCPUs (Intel Xeon).", "PBEsol+U search for the lowest filling of the orbitals (44 atoms, 4 k-points, spin-polarised, light settings): 3.8 min on 16 vCPUs (Intel Xeon).", "r²SCAN+U single point with independent-particle optics (44 atoms, 54 k-points, 442 bands, k·p interpolation between the k-points, spin-polarised): 7.5 min on 16 vCPUs (Intel Xeon).", "r²SCAN+U single point with independent-particle optics (44 atoms, 54 k-points, 1 k-point for the optics, 142 empty bands, spin-polarised): 7.0 min on 16 vCPUs (Intel Xeon).", "Together these used 6.8 vCPU-hours."]}}